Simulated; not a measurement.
{"formula": "V2Mn3Ga", "space_group": "Cmmm", "property": "magnetic ground state among collinear orders", "method": {"name": "r²SCAN", "program": "dft", "known_error": "On metals of V to Ni other than oxides and halides in our tests, it told rightly whether a magnet has a net moment or is an antiferromagnet in 82 of 96, made strong magnets' net moments 14% too large on average, and gave moments to 13 of 22 that have no magnetic order. Its competing phases and elements may have used one too. Put on one zero, their energies agreed within 0.13 meV per atom in nine of ten, but about one magnetic run in fifty ended in another state."}, "notes": ["The moments are spins alone, and a site's is that within a sphere whose radius is about 0.4 of its atom's shortest bond.", "A label such as Mn1 counts that element's sites, in the structure's order.", "The polarisation is averaged over about 0.1 eV.", "Moments that are too large can reverse the polarisation's sign, as they do in iron.", "In our tests r²SCAN made most magnetic metals' net moments too large, a few by over half. A weak moment can be several times too large, and even a large one may not be real.", "r²SCAN's large moments on V or Mn made several metals' volumes over 5% too large in our tests."], "caution": "Some of these results are doubtful; see the notes after them.", "structure": {"cell": {"a": 4.22, "b": 12.662, "c": 3.073}, "sites": [["V", "4i", 0, 0.3371, 0], ["Mn", "2c", 0.5, 0, 0.5], ["Mn", "4j", 0, 0.1691, 0.5], ["Ga", "2a", 0, 0, 0]], "relaxed_in": "r²SCAN", "starting_structure": "a calculated one from the Alexandria database"}, "values": {"magnetic_order": "ferrimagnetic", "kind_of_order_is_decided_in_this_method": true, "net_moment_μB_per_formula_unit": 4.18, "magnetisation_T": 0.59, "site_moments_μB": {"V": -2.09, "Mn1": 3.04, "Mn2": 3.16, "Ga": -0.09}, "spin_polarisation_at_fermi_level_percent": 39, "list_of_orders": [{"order": "the ground state's order (spins opposed in all of the Mn1–V pairs at 2.57 Å, all of the Mn2–V pairs at 2.62 Å, none of the Mn2–Mn2 pairs at 2.94 Å and none of the Mn1–Mn1 pairs at 3.07 Å)", "energy_meV_per_magnetic_atom": 0}, {"order": "spins opposed in all of the Mn1–V pairs at 2.57 Å, 2/3 of the Mn2–V pairs at 2.62 Å, all of the Mn2–Mn2 pairs at 2.94 Å and none of the Mn1–Mn1 pairs at 3.07 Å", "energy_meV_per_magnetic_atom": 225}, {"order": "spins opposed in none of the Mn1–V pairs at 2.57 Å, all of the Mn2–V pairs at 2.62 Å, none of the Mn2–Mn2 pairs at 2.94 Å and none of the Mn1–Mn1 pairs at 3.07 Å", "energy_meV_per_magnetic_atom": 227}]}, "ground_state": {"method": "r²SCAN", "program": "dft", "energy_above_hull_meV_per_atom": 3}, "notes_on_the_results": {"notes": ["By their coarse meshes of k-points, the list's energies can be several meV off.", "Spins are opposed in all of the Mn1–V pairs at 2.57 Å and in all of the Mn2–V pairs at 2.62 Å.", "This is the lowest state found from 30 collinear starts. The list's distances and energies, per V or Mn atom, are from rougher runs with fewer k-points, on the structure relaxed from parallel spins. Some spins of a parallel start turned over by themselves, so there is no relaxed parallel state to compare with. The list leaves out further states, from +254 up."]}}